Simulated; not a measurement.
{"formula": "LiRh", "space_group": "P-6m2", "property": "altermagnetism and spin splitting", "method": {"name": "r²SCAN", "program": "dft", "known_error": "Its classing of a given order agreed with a second analysis for all 137 antiferromagnets in our tests, so it is as sure as the calculated order and structure."}, "caution": "The crystal's structure or ground state is in some doubt; see the notes after the results.", "values": {"is_altermagnet": false, "largest_spin_moment_within_a_sphere_μB": 0.36}, "structure": {"cell": {"a": 2.646, "c": 4.328}, "sites": [["Li", "1a", 0, 0, 0], ["Rh", "1d", "1/3", "2/3", 0.5]], "relaxed_in": "r²SCAN", "starting_structure": "a calculated one from the Materials Project"}, "ground_state": {"method": "r²SCAN", "program": "dft", "energy_above_hull_meV_per_atom": 0, "magnetic_order": "antiferromagnetic", "kind_of_order_is_decided_in_this_method": false}, "notes_on_the_results": {"notes": ["In the calculated order, spins are parallel out to 2.65 Å, and opposed in all of the Rh–Rh pairs at 4.33 Å and in none at 4.58 Å. The real crystal's pattern can be another.", "It isn't an altermagnet, since a translation takes one spin's atoms to the other's, which makes the two spins' bands the same at every k-point. None of the orders that were searched is one.", "The remaining notes are on the crystal's structure and ground state.", "The magnetic order is undecided, since the lowest states are too close to rank with confidence. DFT often gives a metal weak moments that the real one lacks, so this one's may not be real.", "The ground state leaves out spin–orbit coupling, which is strong on Rh, and can change or remove the moments, and with them the order and any gap."]}}